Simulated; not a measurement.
{"formula": "BaCu2GaSn", "space_group": "P4/nmm", "property": "orbital make-up of the electronic states", "method": {"name": "r²SCAN, with Löwdin's projections of the states", "program": "our DFT code", "known_error": "In our tests on 61 crystals, our DFT code and VASP agreed within 0.05 eV on a centre and 1 point on a share nine times in ten, but another choice of orbitals often changes a share by 10 to 60% of itself, and typically moves a centre by 0.1 eV, or by 0.3 for an early metal's d and 0.7 for a metal's p."}, "notes": ["Our DFT code projects the states on free atoms' orbitals, made orthogonal by Löwdin's method, and our own script averages over energy, so counts and shares are approximate.", "A shell's centre is the mean energy of the middle 80% of its filled states, over all its element's atoms, and its marks are the means around their 10% and 90% points. Its count includes its share of the bonds, so a formally empty shell has one too.", "Energies are from the Fermi level, and states are counted down to −12 eV, or −17 for Ba 5p, Ga 4s, Ga 4p, Sn 5s and Sn 5p. A shell may have gaps between its marks, so its centre is a mean and needn't be a level. Weight in a distant band can pull a mark far out, and the centre too.", "Densities of states are of both spins, and are converged to about 5%, except beside narrow peaks and in dips. Those at the Fermi level are averaged over about 0.1 eV, so beside a steep edge they take in its tail.", "The rest of the states lies in shells that aren't named, such as most elements' outer s, or in no orbital, as between the atoms. Most metals' empty p shells aren't projected on, so their neighbours' counts and shares take in part of that weight.", "The empty d shell of Ba is projected on for the shares, and not for the counts.", "The d shell of Ba is wide enough to take in part of the neighbours' states, so its weight at the Fermi level can be too high.", "These states are calculated without spin–orbit coupling, which would split Ba 5p and Sn 5p."], "structure": {"origin_choice": 2, "cell": {"a": 4.585, "c": 10.456}, "sites": [["Ba", "2c", 0.25, 0.25, 0.2367], ["Cu", "2a", 0.75, 0.25, 0], ["Cu", "2c", 0.25, 0.25, 0.6461], ["Ga", "2c", 0.25, 0.25, 0.8991], ["Sn", "2b", 0.75, 0.25, 0.5]], "relaxed_in": "r²SCAN", "starting_structure": "a calculated one from the Open Quantum Materials Database"}, "values": {"filled_shells": {"Ba 5p": {"electrons_per_atom": 6.0, "centre_eV": -13.53, "lower_mark_eV": -13.7, "upper_mark_eV": -12.5}, "Cu 3d": {"electrons_per_atom": 9.7, "centre_eV": -3.16, "lower_mark_eV": -3.7, "upper_mark_eV": -2.5}, "Ga 4s": {"electrons_per_atom": 1.5, "centre_eV": -6.33, "lower_mark_eV": -7.9, "upper_mark_eV": -1.9}, "Ga 4p": {"electrons_per_atom": 2.8, "centre_eV": -2.34, "lower_mark_eV": -5.8, "upper_mark_eV": -0.4}, "Sn 5s": {"electrons_per_atom": 1.6, "centre_eV": -7.16, "lower_mark_eV": -9.6, "upper_mark_eV": -2.3}, "Sn 5p": {"electrons_per_atom": 3.1, "centre_eV": -2.73, "lower_mark_eV": -7.0, "upper_mark_eV": -0.6}}, "states_at_the_fermi_level_per_eV_per_atom": 0.49, "mean_states_per_eV_per_atom_in_ranges_from_the_fermi_level": {"−1.5 to 0 eV": 0.45, "−0.3 to 0 eV": 0.31, "0 to 0.3 eV": 0.66, "0 to 1.5 eV": 0.41}, "shares_at_the_fermi_level_percent": {"Ga 4p": 36, "Ba 5d": 26, "Sn 5p": 15, "Cu 3d": 9, "Sn 5s": 3, "Ga 4s": 2, "the rest": 9}, "states_at_the_fermi_level_per_eV_per_atom_of_its_element": {"Ba 5d": 0.63, "Cu 3d": 0.11, "Ga 4s": 0.044, "Ga 4p": 0.89, "Sn 5s": 0.074, "Sn 5p": 0.36}}, "ground_state": {"method": "r²SCAN", "program": "our DFT code", "energy_above_hull_meV_per_atom": 134, "magnetic_order": "none"}, "notes_on_the_results": {"notes": ["Within 1.5 eV of the Fermi level the density of states, per eV and atom and averaged over about 0.1 eV, is highest (0.65) at +0.10 eV. It stays above half of that from −0.13 to +0.88 eV. Within 1.5 eV of the Fermi level it is lowest (0.25) at +1.10 eV."]}, "run_times": {"this_property": ["Our DFT code, r²SCAN single point with density of states, 2 runs (10 atoms, 256 k-points, 1,372-point k-mesh for the density of states): 19 to 36 s each on 16 vCPUs.", "Of these, the runs added for the analysis of the shells (methods run: r²SCAN) used 9.6 vCPU-minutes.", "Of these, the runs added for the analysis of the Fermi level (methods run: r²SCAN) used 5.1 vCPU-minutes.", "A calculation may also rest on runs that weren't added for it."]}}